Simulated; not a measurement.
{"film": "amorphous In–Ga–Zn oxide (In:Ga:Zn = 1:4:1)", "defect": "one added H", "method": "Plane-wave PAW DFT in VASP 6.6.1, with the potentials In_d, Ga_d_GW, Zn, O and H, at 450 eV, in a periodic amorphous cell of about 72 metal atoms, made self-consistent at the one k-point (¼, ¼, ¼). Each run begins with a rough one in PBEsol, which in a charged cell gives a BRMIX warning, as it starts from neutral atoms. Every run is a single point at a structure that r²SCAN relaxed in our DFT code, in a cell that a learned potential had quenched. A defect's structure is a minimum from a search about one site. It needn't be the lowest there, nor its charge the stable one. The cell has one defect for about 100 O, and a uniform background cancels any charge. Its O are matched to the perfect film's by the least movement, which also names any vacant site, and a distance from the defect is from the nearest of that site and its H. r²SCAN and LAK are meta-GGAs, and HSE06 is a screened hybrid. A shift is a core electron's binding energy, as XPS sees it, less its element's mean in the perfect cell. An initial-state shift has no hole, and is that of the depth of r²SCAN's 1s level, for the metals too. A shift with the hole comes from the cost in total energy of taking an electron from one atom's O 1s, In 3d, Ga 2p or Zn 2p shell and out of the cell, while the valence electrons relax, without spin, and the atoms and the other core electrons are held. That cost less the 1s level's depth is set against its mean over eight O, or two atoms of that metal, drawn at random from the perfect cell, and the difference is added to the initial-state shift. A defect's cell is aligned with the perfect one on the levels of the half of the atoms that lie furthest from the defect. The atoms described are any hydroxyl's O, the nearest metal to any H on metal and, where electrons are trapped, the nearby metal or pair of metals whose spheres gain most s electrons in r²SCAN. Beside an H, those must also match the metals that hold the electrons in our DFT code. If that leaves no O or no metal, the most changed one is added, which is that within 4 Å whose 1s level the defect moves most, up or down. In, Ga and Zn count as bonded to O within 2.65, 2.35 and 2.5 Å, and to H within 2.45, 2.2 and 2.25, and H to O within 1.3.", "film's_making": "The film is modelled by 8 cubic, periodic and stoichiometric cells of 174 atoms, with no surface and no hydrogen of their own. A learned potential cooled each from a melt, at 10 K/ps from 1,900 to 700 K, at no pressure. r²SCAN relaxed the cells to zero pressure, though a cube keeps a shear stress of about 1 GPa, and aged them: it put a vacancy (neutral, and +2) or a proton at each O, or a hydride beside each metal atom, relaxed, undid that and relaxed again, and kept any form that was over 0.04 eV lower with no O–O or metal–metal bond. A wider search can still find lower ones. A sputtered or ALD film isn't made so, and its structure may differ.", "known_errors": "An initial-state shift can have the wrong sign beside a defect: in our first 450 or so defects, r²SCAN's hole added 0.4 to 1.0 eV at a hydroxyl, and took 0.3 to 1.0 eV from a metal with trapped electrons, 0.2 ± 0.1 from a hydride's metal and 0.1 ± 0.2 from an O beside a vacancy. Beside a charged defect that was alone, with no free carriers, the shifts would be roughly 0.2 eV higher for each positive charge and lower for each negative one, which can be 100% of them, and that isn't added. The few drawn atoms leave the zero of the shifts with a hole unsure by about 0.04 eV, or 8% of a shift of 0.5 eV. In five defects' cells, a cutoff of 600 eV or four k-points moved r²SCAN's shifts by at most 0.01 eV, or 2% of their mean size. Between gases, such shifts were within about 5% of those of PySCF with all electrons, though each metal had only two or three gases. No larger cell was tried, and no second code has repeated a film.", "lab_check": "Against hydroxyls' measured O 1s shifts in eight crystalline hydroxides and oxyhydroxides, r²SCAN's were 14% (0.16 eV) off on average, mostly too small, which passes our bar of 25%. LAK's and HSE06's were 12% off. In amorphous InGaZnO₄, ZnGa₂O₄ and ZnAl₂O₄, seven separations of O 1s from a metal's line, less the same in that metal's own oxide, were 92% (0.23 eV) off in r²SCAN, which misses that bar, though the sources themselves scatter by 0.1 to 0.3 eV. The shifts of metal–metal bonds in GaSe and InSe had the right sign and were 33% too small, but are too few for a test. No shift at a vacancy or a hydride was checked.", "series": "XPS shifts: added H atoms in amorphous In–Ga–Zn oxide (In:Ga:Zn = 1:4:1)", "cell": {"name": "cell 3, site 129", "atoms_with_no_defect": "In12 Ga48 Zn12 O102", "side_Å": 12.95, "film's_density_g/cm³": 5.53}, "charge": "+1", "hydrogen_is": "a hydroxyl", "atoms_within_4_Å_of_the_defect_or_described_below,_by_their_numbers_in_this_cell,_xyz_in_Å": "H 174: 0.00 0.00 0.00; O 163: 0.38 -0.87 -0.26; O 127: -0.54 1.76 0.25; O 156: 0.00 0.02 2.32; Ga 41: 2.13 -0.31 -0.99; Ga 14: -0.98 -2.15 0.35; O 99: -2.45 -0.91 0.17; Ga 48: -1.51 1.29 1.86; O 146: 2.50 1.25 -0.13; O 166: -1.33 -0.96 -2.51; In 6: 1.24 2.72 0.73; Ga 50: -1.36 2.52 -1.26; Ga 45: -2.81 -0.39 -1.57; Zn 63: 0.08 0.21 -3.24; O 76: -0.10 2.09 -2.64; O 83: 2.96 -1.76 -0.18; O 159: 2.01 -0.06 -2.81; In 2: 2.01 -2.50 1.59; O 113: -2.76 1.44 -1.77; O 116: -1.56 -2.47 2.12; Ga 31: 1.52 0.49 3.28; O 117: 0.39 -3.54 0.78; Ga 59: -1.05 -1.17 3.31; O 149: -2.52 0.03 2.84; O 135: -1.61 -3.35 -1.01; O 75: 2.69 -0.82 2.64; O 136: -2.95 2.33 1.05; O 151: 2.28 1.95 2.51", "about_this_form": ["A wider search in r²SCAN has since found a lower form at this site and charge."], "atoms": [{"line": "O 1s of atom 163", "is": "a hydroxyl's O", "neighbours_(and_how_many_O_each_metal_has)": "Ga at 1.97 Å (4 O), Ga at 1.97 Å (5 O); H at 0.983 Å", "from_the_defect_Å": 0.98, "in_the_perfect_film": "Ga at 1.85 Å (5 O), Ga at 1.87 Å (4 O), In at 2.27 Å (6 O)", "moved_from_there_Å": 0.5, "initial-state_shift_in_r²SCAN_eV": 0.93, "of_which_the_change_from_the_perfect_film_eV": 1.47, "shift_with_the_hole_eV": {"r²SCAN": 1.5, "LAK": 1.65, "HSE06": 1.53}}, {"line": "Ga 2p of atom 41", "is": "the most changed metal within 4 Å", "neighbours": "O at 1.83, 1.83, 1.86 and 1.97 Å; nearest metal Zn at 3.08 Å", "from_the_defect_Å": 2.37, "in_the_perfect_film": "O at 1.84, 1.86, 1.87 and 1.90 Å; nearest metal Zn at 3.07 Å", "moved_from_there_Å": 0.12, "initial-state_shift_in_r²SCAN_eV": 0.35, "of_which_the_change_from_the_perfect_film_eV": 0.43, "shift_with_the_hole_eV": {"r²SCAN": 0.37, "LAK": 0.39, "HSE06": 0.4}}], "other_atoms_within_4_Å": {"columns": "the atom (and its neighbours), its distance from the defect in Å, its initial-state shift in r²SCAN, and the change in that from the perfect film, in eV", "rows": ["O 127 (InGa2) 1.86 0.50 0.42", "O 156 (Ga3) 2.32 -0.11 0.26", "Ga 14 (5 O) 2.40 0.46 0.38", "O 99 (Ga3) 2.62 0.46 0.17", "Ga 48 (5 O) 2.72 -0.09 0.20", "O 146 (In2Ga) 2.80 -0.11 0.20", "O 166 (Ga2Zn) 3.00 0.07 -0.01", "In 6 (5 O) 3.07 0.22 0.23", "Ga 50 (4 O) 3.13 0.24 0.14", "Ga 45 (4 O) 3.24 -0.10 0.04", "Zn 63 (4 O) 3.25 0.14 0.09", "O 76 (Ga2Zn2) 3.37 0.38 0.03", "O 83 (InGa2) 3.45 0.56 0.50", "O 159 (InGaZn) 3.45 0.13 0.15", "In 2 (5 O, was 6 O) 3.58 0.46 0.40", "O 113 (Ga3) 3.58 0.42 0.04", "O 116 (Ga3) 3.61 -0.29 0.21", "Ga 31 (4 O) 3.65 0.05 0.16", "O 117 (In2Ga2) 3.65 0.21 0.58", "Ga 59 (5 O) 3.66 0.07 0.19", "O 149 (Ga3) 3.79 -0.21 0.22", "O 135 (InGa2Zn) 3.85 0.77 0.09", "O 75 (InGa2) 3.86 0.32 0.26", "O 136 (Ga2Zn) 3.91 -0.33 0.18", "O 151 (In2Ga2) 3.91 0.11 0.14"]}, "initial-state_shifts_in_r²SCAN_of_the_cell's_101_O_other_than_a_hydroxyl's": {"mean_change_from_the_perfect_film_of_the_16_within_4_Å_eV": 0.22, "greatest_eV": {"here": 0.81, "at_the_same_sites_in_the_perfect_film": 0.75}, "number_over_+0.8_eV": {"here": 2, "at_the_same_sites_in_the_perfect_film": 0}}, "rough_addition_to_the_shifts_beside_the_defect_if_it_were_alone,_with_no_background_or_free_carriers,_as_a_point_charge_in_the_film's_calculated_static_permittivity_eV": 0.22, "mean_seconds_for_one_hole_on_16_vCPUs,_with_the_last_two_starting_from_r²SCAN's_orbitals": {"the start in PBEsol": 1224, "r²SCAN": 1464, "LAK": 1365, "HSE06": 3572}, "run_times": ["r²SCAN ground state, with core levels and field gradients, in VASP, 2 runs (174 to 175 atoms): 761 to 772 s each on 16 vCPUs (AMD EPYC).", "single points with a core hole in r²SCAN, then LAK, then HSE06, in VASP, 2 runs (175 atoms): 3,437 to 11,814 s each on 16 vCPUs (AMD EPYC, Intel Xeon).", "LAK ground state, with core levels and field gradients, in VASP (175 atoms): 875 s on 16 vCPUs (AMD EPYC).", "HSE06 ground state, with core levels and field gradients, in VASP (175 atoms): 3,648 s on 16 vCPUs (AMD EPYC)."]}